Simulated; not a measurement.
{"formula": "Ti4Mn3Rh", "space_group": "Pmmm", "property": "Bader charges", "method": {"name": "r²SCAN, with Bader's analysis of the density", "program": "our DFT code", "known_error": "In our tests on over 100 crystals, our DFT code's and VASP's mean charges of an element differed by 0.01 e in the median, and by about 0.3 e at most, in perchlorates, where our DFT code's match a calculation with all the electrons."}, "notes": ["Sites are numbered by element in the order of the structure's list, and are given only where an element's atoms differ by 0.05 e or more.", "A Bader charge is not an oxidation state: in a salt it's usually smaller, and in an alloy it also counts how the atoms share the space.", "Our own script averages the atoms' charges, and gives any maximum of the density on a bond between two like atoms of a non-metal or metalloid to those atoms.", "Electrons between the atoms, as in an electride, count as an atom's unless the density has a maximum there.", "The remaining notes are on the crystal's structure and ground state.", "r²SCAN can give a metal moments that are too large, or that the real one lacks, and can choose the wrong order."], "values": {"mean_charges_e": {"Ti": 1.21, "Mn": -1.05, "Rh": -1.72}, "charges_of_unlike_sites_e": {"Ti1": 1.16, "Ti2": 1.29, "Ti3": 1.2, "Mn1": -1.19, "Mn2": -0.97}, "mean_basin_volumes_Å3": {"Ti": 10.0, "Mn": 16.4, "Rh": 20.5}}, "structure": {"cell": {"a": 3.014, "b": 4.302, "c": 8.456}, "sites": [["Ti", "1a", 0, 0, 0], ["Ti", "1c", 0, 0, 0.5], ["Ti", "2r", 0, 0.5, 0.2405], ["Mn", "1f", 0.5, 0.5, 0], ["Mn", "2s", 0.5, 0, 0.2487], ["Rh", "1h", 0.5, 0.5, 0.5]], "relaxed_in": "r²SCAN", "starting_structure": "a calculated one from the Alexandria database"}, "ground_state": {"method": "r²SCAN", "program": "our DFT code", "energy_above_hull_meV_per_atom": 17, "magnetic_order": "ferrimagnetic"}, "notes_on_the_results": {"notes": ["The remaining notes are on the crystal's structure and ground state.", "Another structure of this formula, one built by analogy with a form of Ti₄Mn₃Fe, in space group P4/mmm, lies 17 meV per atom below the crystal."]}, "run_times": {"this_property": ["Our DFT code, r²SCAN single point with Bader charges (8 atoms, 768 k-points, spin-polarised): 49 s on 16 vCPUs (AMD EPYC)."]}}